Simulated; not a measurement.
{"formula": "K3ScSi2O7", "space_group": "P6_3/mmc", "property": "spin–orbit splittings at the band edges", "method": {"name": "r²SCAN with spin–orbit coupling", "program": "dft", "known_error": "In our tests on 11 semiconductors with no atom heavier than tellurium, r²SCAN's split-off energies were typically 5% under the measured ones (in Carrier and Wei, arXiv:cond-mat/0403409), while its gaps are usually too narrow, and its spin splittings have had only one test against measurement (Sakano et al., arXiv:1205.3005)."}, "notes": ["The bands, and so the gap, were made self-consistent with spin–orbit coupling, with no atom moved.", "The crystal has an inversion, which with time reversal keeps every level twofold, so no band's spins are split.", "The remaining notes are on the crystal's structure and ground state.", "The gap in r²SCAN is typically 20 to 30% too narrow, by our tests."], "values": {"r²SCAN_gap_without_the_coupling_eV": 4.2, "r²SCAN_gap_with_the_coupling_eV": 4.2, "valence_top_at": "Γ", "conduction_bottom_at": "Γ", "valence_spin_splitting_meV": 0, "valence_spin_splitting_coefficient_α_eV_Å": 0, "conduction_spin_splitting_meV": 0, "conduction_spin_splitting_coefficient_α_eV_Å": 0}, "structure": {"cell": {"a": 5.617, "c": 13.713}, "sites": [["K", "2b", 0, 0, 0.25], ["K", "4f", "1/3", "2/3", 0.5914], ["Sc", "2a", 0, 0, 0], ["Si", "4f", "1/3", "2/3", 0.1292], ["O", "2c", "1/3", "2/3", 0.25], ["O", "12k", 0.175, 0.35, 0.0922]], "relaxed_in": "r²SCAN", "starting_structure": "a measured one from the Crystallography Open Database"}, "ground_state": {"method": "r²SCAN", "program": "dft", "energy_above_hull_meV_per_atom": 0, "magnetic_order": "none"}, "notes_on_the_results": {"notes": ["Without the coupling, neither edge is a threefold level that lies clear of the other bands, so no split-off energy is given."]}, "run_times": {"this_property": ["r²SCAN+SOC single point with band energies (26 atoms, 32 k-points, with a search for the band edges over many further k-points): 16 s on 16 vCPUs (AMD EPYC)."]}}